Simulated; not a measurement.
{"formula": "SrTiO3", "space_group": "P4mm", "property": "point defect", "of": {"defect": "Li on Sr's site"}, "method": {"name": "DD-RSH-CAM supercell at one k-point, with the atoms held where r²SCAN left them after a search in PBEsol, and corrected for its size", "program": "VASP 6.6.1, with our DFT code for the band gap and the permittivities, and pydefect 0.10.1 for the correction", "known_error": "Four deep acceptors' levels were 0.4 to 1.2 eV deeper than measured."}, "notes": ["VASP then ran DD-RSH-CAM on three of the defect's structures and on the perfect cell, with the atoms held. Those are the states that were stable in r²SCAN or might become so, and the hybrid hasn't tested any other charge. The valence-band top is the perfect cell's highest level, moved by r²SCAN's step from its k-point to the true top, and the gap of 4.3 eV is DD-RSH-CAM's by our DFT code. DD-RSH-CAM's share of exact exchange falls from 100% at short range to 18% at long range, which is the inverse of the crystal's electronic permittivity, and is half way between at 0.3 Å. Where a band edge is made of d levels whose shell isn't full, DD-RSH-CAM's gap can be far too wide: by 1 to 3 eV in the monoxides from MnO to NiO (Liu et al., 2020, J. Phys.: Condens. Matter 32, 015502). In our tests it is 0.7 eV too wide in TiO₂, whose shell is empty, and in LiCoO₂, whose cobalt has no moment, it is 6.5 eV where HSE06 gives 4.2.", "This Li has no valence electron left to give once the defect's charge is −1, so at +1 the further holes are on the host's atoms. Only the nearest neighbours are listed, so longer bonds may be left out.", "The remaining notes are on the crystal's structure and ground state.", "The gap in r²SCAN is typically 20 to 30% too narrow, by our tests."], "caution": "Some of these results are doubtful; see the notes after them.", "values": {"host_band_gap_eV": 4.32, "stable_charges": [1, -1], "transition_levels": [{"charges": "+1/-1", "above_valence_band_eV": 1.07, "below_conduction_band_eV": 3.25}]}, "structure": {"cell": {"a": 3.904, "c": 3.922}, "sites": [["Sr", "1a", 0, 0, 0], ["Ti", "1b", 0.5, 0.5, 0.4965], ["O", "1b", 0.5, 0.5, 0.0161], ["O", "2c", 0.5, 0, 0.516]], "relaxed_in": "r²SCAN", "starting_structure": "a calculated one from the Open Quantum Materials Database"}, "ground_state": {"method": "r²SCAN", "program": "our DFT code", "energy_above_hull_meV_per_atom": 0, "magnetic_order": "none"}, "notes_on_the_results": {"notes": ["By its imaginary polar vibration the perfect crystal would distort at 0 K, and these numbers are for the undistorted form.", "Charges from +1 to −1 were calculated, in a supercell of 60 atoms whose images lie 9.6 Å apart. There, at one mean-value k-point, away from Γ, VASP relaxed nine defect structures with PBEsol, and then, with r²SCAN, the best at each charge that the defect held. A relaxation stops, often at its first step in the second functional, once it is predicted to gain under 4 meV more in the first or 8 meV in the second, and that gain is counted. One that runs out of steps may have up to 50 meV left. The size correction (after Kumagai and Oba) uses a static permittivity taken as 109 to over 200 by axis. In our DFT code's perturbation theory with r²SCAN a polar vibration is imaginary, at 51i cm⁻¹, so the crystal has no static permittivity of its own, and that vibration is taken as real and very soft.", "As the Fermi level rises through the gap, the defect's charge goes from +1 to −1. (+1/−1) lies 1.07 eV above the valence-band top and 3.25 eV below the conduction-band bottom. It takes more than one electron at once (negative U), and there the charge 0 lies 0.17 eV higher.", "Counting from the valence-band top, the study from r²SCAN's energies, in HSE06's gap of 3.4 eV, has (+1/−1) at 0.41 eV. That puts (+1/−1) 2.95 eV below HSE06's conduction-band bottom.", "At a charge of −1, it has 6 O at 2.04 to 2.87 Å, where Sr had 12 O at 2.72 to 2.81 Å (of which 6 O are now 3.02 to 3.61 Å away), and lies 0.9 Å off the site. At a charge of +1, it has 8 O at 2.03 to 2.96 Å, where Sr had 12 O at 2.72 to 2.81 Å (of which 4 O are now 3.03 to 3.38 Å away), and lies 0.6 Å off the site, and one O atom has moved 1.4 Å towards the defect's site, and two O have formed a bond of 1.50 Å.", "At a charge of 0, DD-RSH-CAM leaves a force of 1.3 eV/Å, net of any in the perfect cell, on an atom of a localised state that misses being stable by 0.17 eV, so that state might gain up to some tenths of an eV by relaxing."]}, "run_times": {"this_property": ["Our DFT code, r²SCAN DFPT permittivity and Born charges with their ground state (5 atoms, 250 k-points, further k-points of its own for the field's response): 12 s on 4 vCPUs (AMD EPYC).", "Our DFT code, RPA@r²SCAN dielectric matrix at one q-point with its ground state (5 atoms, 8 k-points, 536 empty bands, 150 eV screening cutoff): 9 s on 4 vCPUs (AMD EPYC).", "Our DFT code, DD-RSH-CAM single point (5 atoms, 128 k-points): 12 s on 16 vCPUs (AMD EPYC).", "Our DFT code, DD-RSH-CAM's screened stand-in single point with band energies (5 atoms, 128 k-points, bands at 2 k-points): 14 s on 16 vCPUs (AMD EPYC).", "Our DFT code, r²SCAN single point, 2 runs (5 atoms): 5 s (128 k-points) and 13 s (588 k-points) on 4 vCPUs.", "Our DFT code, HSE06 single point with band energies (5 atoms, 128 k-points, bands at 2 k-points): 11 s on 16 vCPUs (AMD EPYC).", "Our DFT code, r²SCAN single point with band energies (5 atoms, 384 k-points, bands at 4 k-points): 6 s on 4 vCPUs (AMD EPYC).", "Our DFT code, r²SCAN DFPT Γ-point phonons, permittivity and Born charges with their ground state (5 atoms, 250 k-points, further k-points of its own for the field's response): 21 s on 4 vCPUs (AMD EPYC).", "pydefect, finite-size charge corrections, 19 runs: 2 to 4 s each on 4 vCPUs (AMD EPYC), summing to 53 s.", "Its runs, timed or not, include those on the perfect crystal, and the semilocal search for the defect's structures."]}}